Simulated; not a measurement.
{"formula": "C2H5N3S2", "space_group": "P2_1", "property": "band gap", "method": {"name": "HSE06, without phonons or spin–orbit coupling, but for the values that name the coupling", "program": "dft", "known_error": ""}, "notes": ["HSE06's band edges were sought on its k-mesh, at points where the ground state's bands lie at or near their edges, and where its own levels pointed to a narrower gap. So a place that symmetry doesn't fix is usually taken from those bands, and is only rough.", "Coordinates of k are in the reciprocal axes of the conventional cell."], "caution": "The crystal's structure or ground state is in some doubt; see the notes after the results.", "values": {"band_gap_eV": 3.18, "gap_type": "indirect", "valence_top_at": "Γ", "conduction_bottom_at": "near k = (0.31, 0, 0.35)", "least_direct_gap_eV": 3.24, "least_direct_gap_at": "near k = (0.07, 0, −0.46)", "band_gap_with_spin_orbit_eV": 3.18}, "structure": {"cell": {"a": 4.18, "b": 10.268, "c": 12.103, "beta": 90.96}, "sites": [["C", "2a", 0.0577, 0, 0.1609], ["C", "2a", 0.1072, 0.9869, 0.652], ["C", "2a", 0.3973, 0.0211, 0.3336], ["C", "2a", 0.4441, 0.9554, 0.8235], ["H", "2a", 0.0907, 0.1511, 0.7421], ["H", "2a", 0.0524, 0.8454, 0.0592], ["H", "2a", 0.0529, 0.8255, 0.5557], ["H", "2a", 0.1638, 0.6465, 0.377], ["H", "2a", 0.1528, 0.4622, 0.4908], ["H", "2a", 0.1393, 0.1586, 0.2533], ["H", "2a", 0.2448, 0.6538, 0.8711], ["H", "2a", 0.2528, 0.5318, 0.969], ["H", "2a", 0.3151, 0.8345, 0.1761], ["H", "2a", 0.4017, 0.8368, 0.6888], ["N", "2a", 0.0006, 0.4207, 0.4345], ["N", "2a", -0.0076, 0.606, 0.3281], ["N", "2a", 0.1516, 0.8839, 0.1287], ["N", "2a", 0.1609, 0.566, 0.8962], ["N", "2a", 0.1826, 0.061, 0.2522], ["N", "2a", 0.328, 0.9254, 0.7183], ["S", "2a", 0.3727, 0.0983, 0.886], ["S", "2a", 0.3377, 0.3329, 0.1172], ["S", "2a", 0.4699, 0.3672, 0.656], ["S", "2a", 0.5052, 0.1438, 0.4222]], "relaxed_in": "r²SCAN+rVV10", "starting_structure": "a measured one from the Crystallography Open Database"}, "ground_state": {"method": "r²SCAN+rVV10", "program": "dft", "energy_above_hull_meV_per_atom": 71, "band_gap_eV": 2.39, "magnetic_order": "none"}, "notes_on_the_results": {"notes": ["Spin–orbit coupling doesn't change the gap in r²SCAN on this structure, and so is taken not to change HSE06's.", "The remaining notes are on the crystal's structure and ground state.", "Learned potentials relaxed some other structures of this formula and put them higher, and DFT didn't calculate them, so one may still be lower."]}, "run_times": {"this_property": ["HSE06 single point with band energies (48 atoms, 24 k-points, bands at 7 k-points): 50 s on 32 vCPUs (Intel Xeon).", "r²SCAN single point, 2 runs (48 atoms): 7 s (20 k-points) and 19 s (84 k-points) on 16 vCPUs (AMD EPYC).", "r²SCAN single point with band energies, 2 runs (48 atoms, 20 k-points): 22 s (bands at 40 k-points) and 37 s (bands at 60 k-points) on 16 vCPUs.", "r²SCAN+SOC single point with band energies (48 atoms, 20 k-points, with a search for the band edges over many further k-points): 1.8 min on 16 vCPUs (AMD EPYC).", "Together these used 79 vCPU-minutes.", "Of these, the runs added for a study of the band edges with spin–orbit coupling (methods run: r²SCAN, r²SCAN+SOC) used 52 vCPU-minutes.", "A calculation may also rest on runs that weren't added for it."]}}